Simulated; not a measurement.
{"material": "amorphous Ge₅₀Si₅₀ oxide", "family": "silicate glasses and oxynitrides", "design": {"base": "Si", "second": "Ge", "second_percent": 50, "third": null, "third_percent": 0, "fourth": null, "fourth_percent": 0, "nitrogen": 0}, "nominal_atomic_percent": {"Ge": 16.67, "O": 66.67, "Si": 16.67}, "method": "One cell of this glass, which learned potentials quenched from the melt and DFT then relaxed. One cell's values scatter about the glass's. Springs kept the hot anions from pairing. So fast a quench leaves more disorder than a real glass has, and the composition may really crystallise or unmix. VASP then calculated the cells in r²SCAN+rVV10 at one k-point, without spin. A cell counts as relaxed if no force is over 0.15 eV/Å. A learned potential proposes how the ions follow a strain or a field, and directions in which it slides are pinned. That can leave one cell's modulus a fifth too high. The moduli are Voigt's averages, an upper bound. Neighbours are counted within 1.32 times the cation's usual distance to its three nearest anions, and their means are over the cations. The mean bond length averages each kind of bond's median. The formation energy is from the elements' crystals and molecules, whose runs had their own cutoff and k-meshes, with no correction. The electrons' responses are plain r²SCAN's. The spectrum is of independent electrons on a finer mesh, with the empty bands raised by HSE06's shift. Tauc's line is fitted where α is 30,000 to 200,000 per cm, and no gap is given where it ends well below the cells' lowest transitions. The index is at 633 nm, from ε∞ in a finite field, with that spectrum's dispersion.", "check_against_measurements": {"summary": "Against measurements on dense films and bulk glasses of oxides and oxynitrides, this method's mean error, and its root-mean-square error in a change, were: density 1% low and 5% (45 cases); Young's modulus 18% low and 21% (29 cases); index 1% high and 3% (34 cases); dielectric constant κ 3% low and 37% (76 cases); Tauc gap 13% low and 23% (31 cases, and 1 with no value). Over amorphous materials of all sorts, they were 1% high and 2% for 50 bond lengths, and 1% high and 13% for 53 coordination numbers. No formation energy or thermal conductivity was compared.", "properties": {"density": {"bar": "met", "least_change_taken_as_resolved": "12%"}, "Young's modulus": {"bar": "missed, with an error in a change of 21% (23% among films), against a bar of 11% and 64% for predicting no change", "least_change_taken_as_resolved": "26%"}, "refractive index": {"bar": "missed, with an error in a change of 4.1% among films, against a bar of 3.5% and 19% for predicting no change", "least_change_taken_as_resolved": "7%"}, "dielectric constant κ": {"bar": "missed, with an error in a change of 37% (45% among films), against a bar of 15% and 90% for predicting no change", "least_change_taken_as_resolved": "57%"}, "Tauc gap": {"bar": "missed, with an error in a change of 23%, against a bar of 9% and 39% for predicting no change", "least_change_taken_as_resolved": "26%"}, "mean bond length": {"bar": "missed, with an error in a change of 2.7% among films, against a bar of 2% and 22% for predicting no change", "least_change_taken_as_resolved": "4%"}, "mean coordination number": {"bar": "missed, with an error in a change of 13% (15% among films), against a bar of 10% and 69% for predicting no change", "least_change_taken_as_resolved": "17%"}}}, "atoms_in_the_cell": {"Ge": 17, "O": 68, "Si": 17}, "density_g_per_cm3": 2.911, "youngs_modulus_gpa": 57.911, "mean_coordination": 4.059, "mean_bond_length_angstrom": 1.688, "formation_energy_ev_per_atom": -2.316, "static_dielectric_constant": 4.726, "refractive_index": 1.534, "tauc_gap_ev": 5.466, "bulk_modulus_gpa": 37.308, "shear_modulus_gpa": 23.327, "electronic_dielectric_constant": 2.319, "hse06_gap_between_levels_at_gamma_ev": 5.482, "failures": [], "structure_from_the_learned_potential": {"cubic_cell_side_angstrom": 11.73, "positions_angstrom": {"Ge": [[4.426, 4.005, 5.623], [7.126, 7.112, 7.292], [7.379, 11.375, 2.452], [0.215, 7.54, 9.574], [9.542, 10.966, 4.375], [5.698, 1.082, 0.279], [10.671, 8.466, 5.682], [11.337, 10.308, 8.315], [4.585, 7.919, 3.508], [0.318, 3.053, 0.89], [9.882, 10.827, 11.166], [5.31, 0.063, 4.765], [4.037, 10.313, 1.126], [6.713, 9.364, 5.258], [3.481, 5.624, 0.914], [0.603, 6.024, 1.93], [0.856, 11.396, 5.748]], "O": [[2.811, 11.461, 1.603], [10.428, 11.135, 9.54], [2.959, 7.878, 6.826], [0.462, 11.552, 7.451], [1.28, 1.257, 5.221], [8.613, 2.993, 0.917], [7.628, 10.623, 4.461], [9.954, 6.9, 6.064], [6.318, 8.481, 11.304], [2.653, 1.964, 3.046], [9.352, 0.846, 5.301], [3.635, 9.083, 11.701], [10.701, 7.379, 10.765], [6.092, 7.999, 4.406], [11.342, 2.858, 2.496], [8.252, 10.202, 11.032], [9.606, 4.724, 7.525], [5.354, 3.802, 4.166], [7.562, 8.651, 6.591], [9.607, 9.131, 4.479], [4.144, 4.294, 1.808], [7.191, 0.885, 1.152], [10.259, 3.38, 4.829], [7.381, 3.79, 8.758], [4.255, 7.329, 9.997], [5.727, 0.087, 3.08], [6.06, 2.083, 10.595], [7.197, 9.784, 1.73], [2.865, 3.301, 5.352], [1.638, 6.808, 10.175], [8.754, 7.976, 0.652], [10.879, 2.86, 11.351], [0.74, 4.741, 0.734], [3.291, 5.724, 8.33], [10.382, 9.413, 7.16], [4.578, 9.336, 2.482], [4.767, 6.811, 0.755], [8.003, 2.947, 6.318], [6.882, 1.392, 8.194], [7.197, 5.453, 6.618], [9.398, 4.675, 2.726], [4.288, 1.848, 0.947], [8.105, 2.59, 3.578], [11.208, 7.316, 1.628], [8.54, 6.939, 8.354], [0.107, 5.285, 3.463], [10.802, 9.648, 0.359], [9.89, 0.601, 0.285], [5.434, 7.281, 7.642], [3.021, 8.053, 4.266], [3.84, 0.867, 5.129], [6.512, 1.05, 5.562], [3.268, 5.057, 10.994], [2.264, 6.564, 1.806], [0.663, 9.156, 9.112], [9.119, 11.571, 2.764], [6.795, 4.478, 2.173], [4.211, 5.682, 5.935], [11.31, 6.585, 8.275], [0.64, 8.08, 5.439], [1.642, 1.956, 0.657], [5.173, 11.156, 0.065], [5.34, 3.119, 6.849], [5.244, 10.28, 5.625], [8.66, 2.018, 10.176], [4.862, 6.225, 3.218], [11.323, 10.874, 4.689], [2.153, 10.203, 5.656]], "Si": [[10.366, 8.069, 0.459], [6.544, 2.051, 6.765], [3.983, 6.672, 7.192], [7.231, 2.313, 9.509], [2.189, 8.576, 5.552], [9.889, 6.342, 7.583], [5.331, 4.736, 2.838], [2.869, 1.373, 1.559], [8.185, 3.666, 2.319], [4.786, 7.981, 11.367], [10.748, 4.075, 3.421], [9.463, 2.1, 11.586], [2.656, 1.848, 4.649], [8.997, 2.345, 4.917], [8.066, 4.314, 7.381], [7.611, 9.106, 0.326], [3.092, 6.205, 9.856]]}}, "structure_relaxed_by_dft": {"cubic_cell_side_angstrom": 11.69, "positions_angstrom": {"Ge": [[4.406, 4.002, 5.61], [7.118, 7.101, 7.261], [7.353, 11.344, 2.448], [0.222, 7.512, 9.552], [9.513, 10.926, 4.346], [5.68, 1.078, 0.274], [10.626, 8.428, 5.653], [11.294, 10.279, 8.287], [4.575, 7.873, 3.503], [0.321, 3.051, 0.875], [9.852, 10.802, 11.137], [5.253, 0.065, 4.724], [4.025, 10.277, 1.138], [6.693, 9.335, 5.227], [3.462, 5.59, 0.91], [0.617, 6.017, 1.954], [0.851, 11.366, 5.72]], "O": [[2.8, 11.426, 1.625], [10.364, 11.105, 9.497], [2.948, 7.866, 6.82], [0.459, 11.524, 7.424], [1.237, 1.279, 5.192], [8.592, 2.994, 0.904], [7.596, 10.601, 4.419], [9.912, 6.857, 6.029], [6.293, 8.456, 11.268], [2.621, 1.997, 3.029], [9.315, 0.826, 5.303], [3.606, 9.036, 11.679], [10.667, 7.343, 10.741], [6.095, 7.949, 4.389], [11.3, 2.848, 2.482], [8.219, 10.186, 11.011], [9.58, 4.693, 7.499], [5.337, 3.758, 4.158], [7.547, 8.649, 6.574], [9.562, 9.09, 4.445], [4.107, 4.256, 1.812], [7.181, 0.888, 1.138], [10.229, 3.363, 4.828], [7.349, 3.771, 8.719], [4.245, 7.289, 9.961], [5.684, 0.104, 3.04], [6.029, 2.08, 10.55], [7.161, 9.747, 1.742], [2.833, 3.318, 5.341], [1.644, 6.778, 10.154], [8.726, 7.953, 0.663], [10.847, 2.888, 11.286], [0.768, 4.74, 0.746], [3.288, 5.688, 8.291], [10.339, 9.373, 7.135], [4.571, 9.305, 2.499], [4.762, 6.768, 0.754], [7.968, 2.93, 6.287], [6.864, 1.366, 8.157], [7.179, 5.439, 6.58], [9.369, 4.667, 2.727], [4.279, 1.847, 0.951], [8.08, 2.572, 3.565], [11.178, 7.306, 1.65], [8.527, 6.92, 8.334], [0.126, 5.264, 3.482], [10.779, 9.623, 0.366], [9.897, 0.62, 0.29], [5.426, 7.266, 7.624], [3.012, 8.014, 4.257], [3.792, 0.876, 5.108], [6.467, 1.037, 5.53], [3.263, 5.006, 10.951], [2.276, 6.557, 1.821], [0.665, 9.134, 9.097], [9.105, 11.545, 2.736], [6.764, 4.446, 2.153], [4.213, 5.686, 5.9], [11.289, 6.566, 8.239], [0.636, 8.047, 5.42], [1.641, 1.951, 0.631], [5.154, 11.109, 0.058], [5.315, 3.11, 6.837], [5.204, 10.231, 5.578], [8.631, 1.992, 10.134], [4.845, 6.18, 3.217], [11.293, 10.822, 4.653], [2.152, 10.177, 5.634]], "Si": [[10.337, 8.046, 0.474], [6.511, 2.032, 6.736], [3.977, 6.659, 7.169], [7.203, 2.296, 9.468], [2.183, 8.55, 5.538], [9.867, 6.311, 7.554], [5.307, 4.694, 2.83], [2.856, 1.378, 1.555], [8.161, 3.652, 2.309], [4.767, 7.945, 11.332], [10.719, 4.061, 3.423], [9.442, 2.107, 11.533], [2.617, 1.871, 4.63], [8.968, 2.329, 4.908], [8.038, 4.295, 7.346], [7.58, 9.078, 0.336], [3.088, 6.16, 9.819]]}}, "run_times": ["melt and quench on the learned potential PET-MAD-S 1.6 (with VASP's single points, to correct its pressure), 6 runs (102 atoms): 4,140 to 12,343 s each on 4 vCPUs (AMD EPYC, Intel Xeon).", "r²SCAN+rVV10 relaxation in VASP, 6 runs (102 atoms): 660 to 1,253 s each on 16 vCPUs (AMD EPYC, Intel Xeon).", "r²SCAN response to a field in VASP, 4 runs (102 atoms): 1,371 to 3,513 s each on 16 vCPUs (AMD EPYC, Intel Xeon).", "r²SCAN+rVV10 force constants in VASP, 4 runs (102 atoms): 1,159 to 1,929 s each on 16 vCPUs (AMD EPYC).", "r²SCAN+rVV10 elastic constants in VASP, 6 runs (102 atoms): 1,982 to 3,328 s each on 16 vCPUs (AMD EPYC, Intel Xeon).", "HSE06 levels in VASP, 4 runs (102 atoms): 207 to 339 s each on 16 vCPUs (AMD EPYC).", "r²SCAN optical spectrum in VASP, 4 runs (102 atoms): 770 to 1,156 s each on 16 vCPUs (AMD EPYC, Intel Xeon).", "r²SCAN response to a field in VASP (again, by damped steps, as the Born charges had missed their sum rule), 2 runs (102 atoms): 1,600 to 3,759 s each on 16 vCPUs (AMD EPYC, Intel Xeon)."]}